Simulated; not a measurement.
{"property": "migration barrier of a dopant or an impurity", "host": "HfZrO4", "host_structure": "ordered ferroelectric", "guest": "Si", "defect": "interstitial Si", "charge": 4, "unpaired_electrons": 0, "choice_of_charge": "A rough first look in r²SCAN tried the charges +4, +2 and 0. This one was taken as the lowest of those over part of the gap. It needn't be the stable one at a given Fermi level.", "definition": "The highest point of the lowest path that was found on which the guest can travel without end in at least one direction, counted from the defect's lowest form (a form is a relaxed local minimum), at a fixed charge and spin. As for diffusion in equilibrium, the path needn't pass through that form, though a guest that starts there has to get out of it first. The guest may take a host atom's site while that atom stays beside it (within 3.3 Å for the lowest form, unless the path has a lower one, and about 4.7 Å on the way, or 0.3 Å more in the larger cell). It leaves out the energy to form the defect, and any trapping at others.", "method": "Plane-wave PAW DFT in our DFT code, on the host's r²SCAN lattice, with the supercell fixed and all atoms free. Forms were relaxed from many starts and joined by climbing-image elastic bands, in r²SCAN at 420 eV, in 96 sites with one mean-value k-point. The search then went on from its low forms and hops in 240 sites with the Γ point. In all it took 243 relaxations and 206 bands in r²SCAN. r²SCAN's barrier is from single points on the deciding structures, at 520 eV with one mean-value k-point. HSE06's adds to each of those the change from r²SCAN to HSE06 in the 96-site cell, where both relaxed the forms and the bands. HSE06 had no search of its own. The barrier has no spin polarisation. Single points at 420 eV, with the searches' k-points, then tested the lowest form and the highest saddle against r²SCAN's triplet and, if that lay under 2.5 eV above, against a start with opposite spins. Warnings about magnetism can come from those. A charged cell has a uniform background, and no correction, which would nearly cancel in a barrier. There is no zero-point, thermal, spin–orbit or added dispersion term.", "known_errors": "Against measured barriers of interstitials, r²SCAN missed 13 in covalent semiconductors, mostly silicon, by 0.11 eV on average (at worst 0.75 too low); 5 of H, Li and He in TiO₂, SnO₂ and In₂O₃ by 0.42 eV on average (at worst 1.15 too low); and 10 loosely measured ones, most in nitrides, by 0.43 eV on average (at worst 1.15 too low). HSE06 did about as well. None was of a halogen or in HfO₂, ZrO₂ or Al₂O₃, and a measured barrier can include trapping or be along a harder direction. The search can miss a lower form or path. A second one, with other random starts and twice the effort, moved 3 of 97 barriers by over 0.1 eV. VASP, on the same structures, came within 0.02 eV of 18 r²SCAN barriers of closed-shell defects in hosts with a gap, on average, and 0.11 at worst.", "migration_barrier_eV": {"r2SCAN": 1.88, "HSE06": 2.06}, "r2SCAN_barrier_is_for_travel": "along [1 0 0]", "directions": {"about": "These are r²SCAN's as relaxed, and those by extent count from form A. Directions and planes are in the conventional cell, and stand for their equivalents, which together may span more dimensions than one path does. All but the lowest had a lighter search, and so are upper bounds.", "r2SCAN_barriers_by_extent_of_travel_eV": {"along [1 0 0]": 1.88, "within the (0 1 0) plane": 2.44, "in all three dimensions": 3.59}}, "path": {"about": "Structures and energies here are r²SCAN's as relaxed, before the final single points, and energies count from form A. A letter stands for all of a form's copies by symmetry, and a hop may be taken either way. Up to five of the lowest forms are listed, with those on the path. Other atoms than those named may lie well off their sites.", "forms": {"A": {"r2SCAN_energy_eV": 0.0, "is": "Si between the sites. Nearest to the guest are 6 O at 1.73 to 1.85 Å."}, "B": {"r2SCAN_energy_eV": 0.18, "is": "Si between the sites. Nearest to the guest are 6 O at 1.72 to 1.89 Å."}, "C": {"r2SCAN_energy_eV": 0.25, "is": "Si between the sites. Nearest to the guest are 5 O at 1.66 to 1.77 Å."}, "D": {"r2SCAN_energy_eV": 0.39, "is": "Si between the sites. Nearest to the guest are 5 O at 1.65 to 1.77 Å."}, "E": {"r2SCAN_energy_eV": 0.99, "is": "Si between the sites. Nearest to the guest are 4 O at 1.58 to 1.62 Å."}, "F": {"r2SCAN_energy_eV": 1.0, "is": "Si between the sites. Nearest to the guest are 4 O at 1.58 to 1.62 Å."}}, "hops": [{"hop": 1, "between": ["E", "A"], "largest_moves": "Si by 1.6 Å", "r2SCAN_energies_along_it_eV": [0.99, 1.63, 0.99, 0.31, 0.33, 0.0]}, {"hop": 2, "between": ["D", "E"], "largest_moves": "Si by 1.4 Å", "r2SCAN_energies_along_it_eV": [0.39, 0.68, 0.86, 1.66, 1.88, 1.28, 0.99], "is_the_highest": true}, {"hop": 3, "between": ["D", "F"], "largest_moves": "Si by 1.6 Å", "r2SCAN_energies_along_it_eV": [0.39, 0.69, 1.31, 1.75, 1.27, 1.0]}, {"hop": 4, "between": ["C", "F"], "largest_moves": "Si by 1.4 Å", "r2SCAN_energies_along_it_eV": [0.25, 0.55, 0.72, 1.6, 1.77, 1.32, 1.0]}, {"hop": 5, "between": ["A", "C"], "largest_moves": "O by 0.8 Å", "r2SCAN_energies_along_it_eV": [0.0, 0.14, 0.33, 0.28, 0.25]}], "a_sequence_of_hops_that_repeats": [1, 2, 3, 4, 5], "at_the_highest_saddle": "Nearest to the guest are 4 O at 1.61 to 1.76 Å and 1 O at 2.06 Å."}, "r2SCAN_as_relaxed_by_sites_in_the_supercell_eV": {"96": 2.06, "240": 1.88, "96, for the larger cell's form and saddle": 2.05}, "structures": {"about": "The cells are the host's r²SCAN ones. The atoms are those within 4.5 Å of the guest, in Å from it, as r²SCAN relaxed them. The saddle needn't lie beside the lowest form.", "space_group": "Pc (7)", "conventional_cell_ang": [[5.079, 0.0, 0.0], [0.0, 5.051, 0.0], [-0.016, 0.0, 5.266]], "supercell_ang": [[10.173, -10.103, -5.266], [-10.173, -10.103, 5.266], [-5.046, -10.103, -10.531]], "lowest_form": ["Si 0.00 0.00 0.00", "O -0.90 0.82 -1.23", "O 0.95 -1.02 1.09", "O -1.33 -1.12 0.38", "O 0.78 -1.02 -1.24", "O 1.28 1.25 0.01", "O -0.77 1.17 1.21", "Hf -0.17 -0.19 2.66", "Hf -0.24 2.71 -0.50", "Zr 2.73 -0.01 -0.74", "Hf -0.20 -2.78 -0.49", "Zr -2.88 -0.25 -0.83", "O -1.47 -1.56 -2.13", "Hf -0.15 -0.20 -3.11", "O 1.73 0.79 -2.58", "O 1.59 0.87 2.89", "O -3.45 1.47 0.09", "O 1.60 -3.49 0.11", "O 3.59 -1.30 0.60", "O -0.93 -3.55 1.27", "Zr 2.32 2.50 1.94", "Zr 2.31 -2.56 1.92", "O -1.49 -1.61 3.30", "O 1.05 3.77 0.82", "O 1.09 3.49 -1.80", "O 1.09 -1.55 3.62", "O -1.49 3.80 0.67", "Zr -2.80 2.44 1.90", "O 3.86 1.28 1.07", "O -3.97 -1.21 0.81", "Zr -2.76 -2.62 1.88", "O -0.91 1.47 -3.91", "O -1.47 3.47 -2.02", "O -1.06 0.89 4.07", "O 3.51 -1.51 -2.05", "O -3.47 0.76 -2.56", "O -3.46 0.74 2.73"], "highest_saddle": ["Si 0.00 0.00 0.00", "O 0.54 0.42 1.46", "O 0.43 1.06 -1.16", "O -0.62 -1.51 -0.17", "O -1.56 0.80 0.13", "O 1.69 -1.11 -0.39", "Hf -2.10 -0.87 1.28", "Zr 1.12 -0.61 -2.36", "Zr 1.01 2.42 0.78", "O -0.58 -1.84 2.33", "O 2.82 1.29 0.22", "Hf -1.66 2.11 -1.67", "Zr 0.86 -3.01 0.75", "O -2.39 0.41 -2.44", "O -3.08 -1.59 -0.46", "O -0.41 3.47 -0.40", "Hf 3.32 -0.50 1.08", "O 2.06 -1.94 2.13", "O -0.39 -1.96 -2.98", "Zr 0.86 -0.62 3.43", "O -2.46 0.39 2.79", "Hf -1.75 -2.96 -1.59", "O 0.11 0.46 -3.76", "O -0.40 3.08 2.29", "O 2.87 0.42 -2.57", "O 0.10 -3.84 -1.06", "O 2.75 0.41 2.87", "O 2.15 3.59 -0.52", "O 0.11 1.11 4.14", "O -0.41 3.07 -3.00", "Hf 3.43 2.16 -1.58", "O -2.94 3.24 -0.50", "O 2.19 3.19 2.16", "O 2.26 -2.00 -3.26", "O -3.18 -2.18 2.28"]}, "warnings_in_any_run_including_those_set_aside": {"cutoff_below_recommended": "The cutoff of 420 eV is below the recommended 500 eV.", "lost_moment": "An atom or the cell lost its initial magnetic moment.", "neb_end_point": "The first end point is at least 1.000 eV higher than another geometry on the same side of the energy maximum, so the barrier from this end point is underestimated.", "neb_electronic_states": "The barrier may be based on energies from two different electronic states.", "changed_orbitals": "An atom's p, d or f electrons moved to other orbitals or atoms between two SCF runs."}, "run_times": ["a first look at one charge, with several r²SCAN relaxations side by side, in our DFT code (97 atoms): 574 s on 16 vCPUs (AMD EPYC).", "a stretch of the search, which is many r²SCAN relaxations and elastic bands, in our DFT code, 7 runs (97 to 241 atoms): 568 to 6,694 s each on 16 vCPUs (AMD EPYC).", "r²SCAN single point, in our DFT code, 2 runs (97 atoms): 30 to 31 s each on 16 vCPUs (AMD EPYC).", "r²SCAN single point, at the higher cutoff and on the finer mesh, in our DFT code, 5 runs (241 atoms): 83 to 102 s each on 16 vCPUs (AMD EPYC).", "relaxations in r²SCAN and then in HSE06, in our DFT code, 2 runs (97 atoms): 107 to 131 s each on 16 vCPUs (AMD EPYC).", "elastic bands in r²SCAN and then in HSE06, with their ends' relaxations, in our DFT code, 3 runs (97 atoms): 543 to 648 s each on 16 vCPUs (AMD EPYC).", "HSE06 single point, in our DFT code (97 atoms): 97 s on 16 vCPUs (AMD EPYC).", "r²SCAN single points that test a closed shell against spin-polarised states, in our DFT code, 3 runs (97 to 241 atoms): 81 to 199 s each on 16 vCPUs (AMD EPYC)."]}